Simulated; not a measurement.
{"formula": "Ti3Ni2Pd2As4", "space_group": "Pm", "property": "Bader charges", "method": {"name": "r²SCAN, with Bader's analysis of the density", "program": "our DFT code", "known_error": "In our tests on over 100 crystals, our DFT code's and VASP's mean charges of an element differed by 0.01 e in the median, and by about 0.3 e at most, in perchlorates, where our DFT code's match a calculation with all the electrons."}, "notes": ["Sites are numbered by element in the order of the structure's list, and are given only where an element's atoms differ by 0.05 e or more.", "A Bader charge is not an oxidation state: in a salt it's usually smaller, and in an alloy it also counts how the atoms share the space.", "Our own script averages the atoms' charges, and gives any maximum of the density on a bond between two like atoms of a non-metal or metalloid to those atoms.", "Electrons between the atoms, as in an electride, count as an atom's unless the density has a maximum there."], "values": {"mean_charges_e": {"Ti": 1.47, "Ni": -0.18, "Pd": -0.45, "As": -0.79}, "charges_of_unlike_sites_e": {"Ti1": 1.45, "Ti2": 1.46, "Ti3": 1.5, "Pd1": -0.38, "Pd2": -0.53, "As1": -0.71, "As2": -0.64, "As3": -0.78, "As4": -1.01}, "mean_basin_volumes_Å3": {"Ti": 10.3, "Ni": 12.3, "Pd": 17.8, "As": 20.1}}, "structure": {"cell": {"a": 6.33, "b": 3.744, "c": 7.242, "beta": 90.25}, "sites": [["Ti", "1a", 0, 0, 0], ["Ti", "1a", 0.4917, 0, 0.8739], ["Ti", "1b", 0.5672, 0.5, 0.4879], ["Ni", "1a", 0.4095, 0, 0.2352], ["Ni", "1b", 0.6498, 0.5, 0.1241], ["Pd", "1a", 0.8885, 0, 0.611], ["Pd", "1b", 0.1872, 0.5, 0.746], ["As", "1a", 0.2932, 0, 0.5404], ["As", "1a", 0.7879, 0, 0.2867], ["As", "1b", 0.2711, 0.5, 0.087], ["As", "1b", 0.7713, 0.5, 0.8196]], "relaxed_in": "r²SCAN", "starting_structure": "a calculated one from the Open Quantum Materials Database"}, "ground_state": {"method": "r²SCAN", "program": "our DFT code", "energy_above_hull_meV_per_atom": 0, "magnetic_order": "none"}, "run_times": {"this_property": ["Our DFT code, r²SCAN single point with Bader charges (11 atoms, 512 k-points): 21 s on 16 vCPUs (AMD EPYC)."]}}